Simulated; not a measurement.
{"formula": "Sm5DyN6", "space_group": "C2/m", "property": "band gap", "method": {"name": "HSE06, without phonons or spin–orbit coupling", "program": "our DFT code", "known_error": "In our tests on six semiconductors with 4f electrons in the core, HSE06's gap was narrower than the measured one, mostly an edge of absorption, by 0.35 eV on average and by up to 0.6."}, "notes": ["Real 4f levels can lie within the gap, and absorb light below it.", "Coordinates of k are in the reciprocal axes of the conventional cell.", "The remaining notes are on the crystal's structure and ground state.", "Sm and Dy are calculated as trivalent, with their 4f electrons held in the core, so those moments and levels are left out. Their PAW files are pslibrary's, regenerated with an added f projector that was set by agreement with VASP.", "Sm's empty 4f level may really lie below the conduction band, and narrow the gap."], "values": {"band_gap_eV": 0.68, "gap_type": "indirect", "valence_top_at": "Γ", "conduction_bottom_at": "zone-boundary point k = (0.5, 0.5, −0.5)", "least_direct_gap_eV": 0.92, "least_direct_gap_at": "zone-boundary point k = (0.5, 0.5, −0.5)"}, "structure": {"cell": {"a": 6.157, "b": 10.662, "c": 6.156, "beta": 109.47}, "sites": [["Sm", "2a", 0, 0, 0], ["Sm", "4g", 0, 0.334, 0], ["Sm", "4h", 0, 0.1668, 0.5], ["Dy", "2d", 0, 0.5, 0.5], ["N", "4i", 0.2539, 0, 0.7478], ["N", "8j", 0.2468, 0.3356, 0.7475]], "relaxed_in": "r²SCAN", "starting_structure": "a calculated one from the Alexandria database"}, "ground_state": {"method": "r²SCAN", "program": "our DFT code", "energy_above_hull_meV_per_atom": 6, "band_gap_eV": 0.21, "magnetic_order_without_4f_moments": "none"}, "run_times": {"this_property": ["Our DFT code, HSE06 single point with band energies, 2 runs (12 atoms, 100 k-points): 6.5 min (bands at 2 k-points) and 7.5 min (bands at 8 k-points) on 16 vCPUs (Intel Xeon)."]}}